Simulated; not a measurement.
{"material": "amorphous Dy₀.₇Si₀.₃O₁.₆₅ on 4H-SiC", "family": "amorphous insulators on GaN and silicon carbide", "design": {"channel": "4H-SiC", "host": "Dy", "guest": "Si", "share": 0.3, "nitrogen": 0}, "what": "one periodic stack of amorphous Dy₀.₇Si₀.₃O₁.₆₅ and 4H-SiC(0001), with two interfaces", "formula": "Dy26C120H24O73Si131", "method": "Quenched from the melt with the learned potential PET-MAD, and partly relaxed in r²SCAN (our DFT code) with the channel's inner planes held. The barriers use this stack's line-up, HSE06 edges for the channel, and dielectric-dependent PBE0 edges for the vibrating glass. The channel is two mirrored halves, whose backs are capped with hydrogen and face each other across a gap.", "check_against_measurements": {"summary": "Barriers for holes were compared with 18 photoemission values from three groups, mostly of simple oxides on GaN. A change of insulator within one group's values was 0.63 eV off, against 1.03 eV for predicting no change, but among the metal oxides alone it was hardly better than predicting no change. Barriers for electrons failed the same check (1.6 eV off, no better than no change), and oxynitrides, the interface's own dipole and the other properties are unchecked.", "properties": {"barrier for holes": {"bar": "missed, with an error in a change of 0.63 eV, where 0.5 was allowed and predicting no change gives 1.03", "least_change_taken_as_resolved": "0.65 eV"}}, "failed": {"barrier for electrons": "an error in a change of 1.63 eV, against a bar of 0.50 and 1.60 for predicting no change"}}, "known_limit": "Against 12 measured cases on GaN and SiC, ten of this method's conduction edges were within about 0.8 eV, as often high as low. MgO's was about 3 eV too low, and that of an oxide of Al and Ti 1.5 eV too high. So a change in the barrier for electrons between insulators was no better than predicting none. Where our DFT code holds a lanthanide's 4f shell in the core, it uses pslibrary's PAW files with an added f projector. That projector was set by agreement with VASP, so a repeat in VASP isn't wholly independent.", "caveats": ["The learned potential treated Dy as Y. DFT has Dy with its 4f shell in the core, so the edges leave out any 4f levels.", "By our own rule, a cell is partly crystallised if its cations' strongest Bragg peak is over half a perfect crystal's. Glassy ones have 0.15 to 0.4 of it, and some lie between.", "The hybrid's gaps of these glasses can miss those of real films by about 2 eV either way. Silica's is 9.9 eV against a measured 8.9 (Afanas'ev and Stesmans, 2000), and MgO's barriers on GaN are 2.3 eV for holes and 0.1 for electrons, against a measured 1.2 and 2.8 (Supardan and colleagues, 2019)."], "quench_ps": 13.8, "partly_crystallised": false, "strongest_bragg_peak_of_the_cations": 0.384, "barriers_ev": {"electrons": 0.436, "holes": 2.932}, "r2scan_gap_at_one_k_point_ev": 2.695, "largest_force_left_ev_angstrom": 0.11, "structure_from_learned_potential": {"lattice_angstrom": [[9.228, 5.328, 0.0], [-9.228, 5.328, 0.0], [0.0, 0.0, 44.908]], "sites_fractional": [["Si", 0.0065, 0.5077, 0.6132], ["Si", 0.1727, 0.841, 0.6101], ["Si", 0.9973, 0.9989, 0.6096], ["Si", 0.1641, 0.3363, 0.6129], ["Si", 0.3389, 0.6757, 0.6076], ["Si", 0.3355, 0.1707, 0.6093], ["Si", 0.4938, 0.5024, 0.61], ["Si", 0.6657, 0.8343, 0.609], ["Si", 0.5043, 0.0005, 0.6089], ["Si", 0.6662, 0.338, 0.6113], ["Si", 0.8298, 0.6657, 0.6091], ["Si", 0.8334, 0.1739, 0.6117], ["C", 0.1691, 0.6735, 0.5965], ["C", 0.3374, 0.0039, 0.596], ["C", 0.166, 0.1691, 0.5974], ["C", 0.3288, 0.502, 0.5961], ["C", 0.5041, 0.838, 0.5938], ["C", 0.5002, 0.3375, 0.5963], ["C", 0.6648, 0.6675, 0.5957], ["C", 0.8329, 0.0043, 0.5967], ["C", 0.6667, 0.1712, 0.5968], ["C", 0.8357, 0.5014, 0.5972], ["C", 0.0014, 0.8336, 0.5965], ["C", 0.0004, 0.3381, 0.5975], ["Si", 0.1663, 0.6675, 0.5543], ["Si", 0.334, 0.0003, 0.5539], ["Si", 0.1664, 0.1677, 0.5547], ["Si", 0.3319, 0.4996, 0.5543], ["Si", 0.5009, 0.8342, 0.553], ["Si", 0.5002, 0.3341, 0.5543], ["Si", 0.6661, 0.6666, 0.5539], ["Si", 0.8332, 0.0012, 0.5544], ["Si", 0.667, 0.1678, 0.5545], ["Si", 0.8339, 0.4996, 0.5548], ["Si", 0.0004, 0.8331, 0.5542], ["Si", 0.0001, 0.3344, 0.5551], ["C", 0.1667, 0.5, 0.5403], ["C", 0.3333, 0.8333, 0.5403], ["C", 0.1667, 1.0, 0.5403], ["C", 0.3333, 0.3333, 0.5403], ["C", 0.5, 0.6667, 0.5403], ["C", 0.5, 0.1667, 0.5403], ["C", 0.6667, 0.5, 0.5403], ["C", 0.8333, 0.8333, 0.5403], ["C", 0.6667, 1.0, 0.5403], ["C", 0.8333, 0.3333, 0.5403], ["C", 0.0, 0.6667, 0.5403], ["C", 0.0, 0.1667, 0.5403], ["Si", 0.1667, 0.5, 0.4981], ["Si", 0.3333, 0.8333, 0.4981], ["Si", 0.1667, 1.0, 0.4981], ["Si", 0.3333, 0.3333, 0.4981], ["Si", 0.5, 0.6667, 0.4981], ["Si", 0.5, 0.1667, 0.4981], ["Si", 0.6667, 0.5, 0.4981], ["Si", 0.8333, 0.8333, 0.4981], ["Si", 0.6667, 1.0, 0.4981], ["Si", 0.8333, 0.3333, 0.4981], ["Si", 0.0, 0.6667, 0.4981], ["Si", 0.0, 0.1667, 0.4981], ["C", 0.1667, 0.6667, 0.484], ["C", 0.3333, 0.0, 0.484], ["C", 0.1667, 0.1667, 0.484], ["C", 0.3333, 0.5, 0.484], ["C", 0.5, 0.8333, 0.484], ["C", 0.5, 0.3333, 0.484], ["C", 0.6667, 0.6667, 0.484], ["C", 0.8333, 0.0, 0.484], ["C", 0.6667, 0.1667, 0.484], ["C", 0.8333, 0.5, 0.484], ["C", 0.0, 0.8333, 0.484], ["C", 0.0, 0.3333, 0.484], ["Si", 0.1667, 0.6667, 0.442], ["Si", 0.3333, 0.0, 0.442], ["Si", 0.1667, 0.1667, 0.442], ["Si", 0.3333, 0.5, 0.442], ["Si", 0.5, 0.8333, 0.442], ["Si", 0.5, 0.3333, 0.442], ["Si", 0.6667, 0.6667, 0.442], ["Si", 0.8333, 0.0, 0.442], ["Si", 0.6667, 0.1667, 0.442], ["Si", 0.8333, 0.5, 0.442], ["Si", 0.0, 0.8333, 0.442], ["Si", 0.0, 0.3333, 0.442], ["C", 1.0, 0.5, 0.4281], ["C", 0.1667, 0.8333, 0.4281], ["C", 0.0, 0.0, 0.4281], ["C", 0.1667, 0.3333, 0.4281], ["C", 0.3333, 0.6667, 0.4281], ["C", 0.3333, 0.1667, 0.4281], ["C", 0.5, 0.5, 0.4281], ["C", 0.6667, 0.8333, 0.4281], ["C", 0.5, 1.0, 0.4281], ["C", 0.6667, 0.3333, 0.4281], ["C", 0.8333, 0.6667, 0.4281], ["C", 0.8333, 0.1667, 0.4281], ["Si", 1.0, 0.5, 0.386], ["Si", 0.1667, 0.8333, 0.386], ["Si", 0.0, 0.0, 0.386], ["Si", 0.1667, 0.3333, 0.386], ["Si", 0.3333, 0.6667, 0.386], ["Si", 0.3333, 0.1667, 0.386], ["Si", 0.5, 0.5, 0.386], ["Si", 0.6667, 0.8333, 0.386], ["Si", 0.5, 1.0, 0.386], ["Si", 0.6667, 0.3333, 0.386], ["Si", 0.8333, 0.6667, 0.386], ["Si", 0.8333, 0.1667, 0.386], ["C", 0.1667, 0.6667, 0.3719], ["C", 0.3333, 0.0, 0.3719], ["C", 0.1667, 0.1667, 0.3719], ["C", 0.3333, 0.5, 0.3719], ["C", 0.5, 0.8333, 0.3719], ["C", 0.5, 0.3333, 0.3719], ["C", 0.6667, 0.6667, 0.3719], ["C", 0.8333, 0.0, 0.3719], ["C", 0.6667, 0.1667, 0.3719], ["C", 0.8333, 0.5, 0.3719], ["C", 0.0, 0.8333, 0.3719], ["C", 0.0, 0.3333, 0.3719], ["H", 0.1667, 0.6667, 0.3481], ["H", 0.3333, 0.0, 0.3481], ["H", 0.1667, 0.1667, 0.3481], ["H", 0.3333, 0.5, 0.3481], ["H", 0.5, 0.8333, 0.3481], ["H", 0.5, 0.3333, 0.3481], ["H", 0.6667, 0.6667, 0.3481], ["H", 0.8333, 0.0, 0.3481], ["H", 0.6667, 0.1667, 0.3481], ["H", 0.8333, 0.5, 0.3481], ["H", 0.0, 0.8333, 0.3481], ["H", 0.0, 0.3333, 0.3481], ["Si", 0.0031, 0.5018, 0.0001], ["Si", 0.1665, 0.8341, 0.9982], ["Si", 0.0006, 0.0024, 0.9995], ["Si", 0.1679, 0.3353, 0.9989], ["Si", 0.3339, 0.6676, 0.0019], ["Si", 0.3336, 0.1685, 0.0005], ["Si", 0.4989, 0.4984, 0.9999], ["Si", 0.6691, 0.8374, 0.0013], ["Si", 0.5013, 0.0016, 0.9992], ["Si", 0.6652, 0.3339, 0.9986], ["Si", 0.832, 0.6696, 0.9957], ["Si", 0.8335, 0.1657, 0.0018], ["C", 0.1667, 0.6693, 0.0141], ["C", 0.3329, 0.9996, 0.0131], ["C", 0.1664, 0.1685, 0.0137], ["C", 0.3331, 0.4995, 0.0143], ["C", 0.5011, 0.836, 0.0145], ["C", 0.5011, 0.3338, 0.0141], ["C", 0.6668, 0.6671, 0.0131], ["C", 0.8357, 0.0011, 0.015], ["C", 0.6663, 0.1684, 0.0138], ["C", 0.8334, 0.5021, 0.0119], ["C", 0.9996, 0.8337, 0.0122], ["C", 0.0015, 0.3345, 0.014], ["Si", 0.1663, 0.6674, 0.0561], ["Si", 0.3331, 0.9995, 0.0556], ["Si", 0.1664, 0.1671, 0.0558], ["Si", 0.3332, 0.4994, 0.0561], ["Si", 0.5003, 0.8342, 0.0563], ["Si", 0.5006, 0.3335, 0.056], ["Si", 0.6672, 0.6665, 0.0555], ["Si", 0.8341, 0.0, 0.0565], ["Si", 0.6662, 0.1671, 0.0559], ["Si", 0.833, 0.5008, 0.055], ["Si", 0.9996, 0.8329, 0.0551], ["Si", 0.0007, 0.3337, 0.0561], ["C", 0.1667, 0.5, 0.07], ["C", 0.3333, 0.8333, 0.07], ["C", 0.1667, 1.0, 0.07], ["C", 0.3333, 0.3333, 0.07], ["C", 0.5, 0.6667, 0.07], ["C", 0.5, 0.1667, 0.07], ["C", 0.6667, 0.5, 0.07], ["C", 0.8333, 0.8333, 0.07], ["C", 0.6667, 1.0, 0.07], ["C", 0.8333, 0.3333, 0.07], ["C", 0.0, 0.6667, 0.07], ["C", 0.0, 0.1667, 0.07], ["Si", 0.1667, 0.5, 0.1121], ["Si", 0.3333, 0.8333, 0.1121], ["Si", 0.1667, 1.0, 0.1121], ["Si", 0.3333, 0.3333, 0.1121], ["Si", 0.5, 0.6667, 0.1121], ["Si", 0.5, 0.1667, 0.1121], ["Si", 0.6667, 0.5, 0.1121], ["Si", 0.8333, 0.8333, 0.1121], ["Si", 0.6667, 1.0, 0.1121], ["Si", 0.8333, 0.3333, 0.1121], ["Si", 0.0, 0.6667, 0.1121], ["Si", 0.0, 0.1667, 0.1121], ["C", 0.1667, 0.6667, 0.1262], ["C", 0.3333, 0.0, 0.1262], ["C", 0.1667, 0.1667, 0.1262], ["C", 0.3333, 0.5, 0.1262], ["C", 0.5, 0.8333, 0.1262], ["C", 0.5, 0.3333, 0.1262], ["C", 0.6667, 0.6667, 0.1262], ["C", 0.8333, 0.0, 0.1262], ["C", 0.6667, 0.1667, 0.1262], ["C", 0.8333, 0.5, 0.1262], ["C", 0.0, 0.8333, 0.1262], ["C", 0.0, 0.3333, 0.1262], ["Si", 0.1667, 0.6667, 0.1682], ["Si", 0.3333, 0.0, 0.1682], ["Si", 0.1667, 0.1667, 0.1682], ["Si", 0.3333, 0.5, 0.1682], ["Si", 0.5, 0.8333, 0.1682], ["Si", 0.5, 0.3333, 0.1682], ["Si", 0.6667, 0.6667, 0.1682], ["Si", 0.8333, 0.0, 0.1682], ["Si", 0.6667, 0.1667, 0.1682], ["Si", 0.8333, 0.5, 0.1682], ["Si", 0.0, 0.8333, 0.1682], ["Si", 0.0, 0.3333, 0.1682], ["C", 1.0, 0.5, 0.1821], ["C", 0.1667, 0.8333, 0.1821], ["C", 0.0, 0.0, 0.1821], ["C", 0.1667, 0.3333, 0.1821], ["C", 0.3333, 0.6667, 0.1821], ["C", 0.3333, 0.1667, 0.1821], ["C", 0.5, 0.5, 0.1821], ["C", 0.6667, 0.8333, 0.1821], ["C", 0.5, 1.0, 0.1821], ["C", 0.6667, 0.3333, 0.1821], ["C", 0.8333, 0.6667, 0.1821], ["C", 0.8333, 0.1667, 0.1821], ["Si", 1.0, 0.5, 0.2243], ["Si", 0.1667, 0.8333, 0.2243], ["Si", 0.0, 0.0, 0.2243], ["Si", 0.1667, 0.3333, 0.2243], ["Si", 0.3333, 0.6667, 0.2243], ["Si", 0.3333, 0.1667, 0.2243], ["Si", 0.5, 0.5, 0.2243], ["Si", 0.6667, 0.8333, 0.2243], ["Si", 0.5, 1.0, 0.2243], ["Si", 0.6667, 0.3333, 0.2243], ["Si", 0.8333, 0.6667, 0.2243], ["Si", 0.8333, 0.1667, 0.2243], ["C", 0.1667, 0.6667, 0.2383], ["C", 0.3333, 0.0, 0.2383], ["C", 0.1667, 0.1667, 0.2383], ["C", 0.3333, 0.5, 0.2383], ["C", 0.5, 0.8333, 0.2383], ["C", 0.5, 0.3333, 0.2383], ["C", 0.6667, 0.6667, 0.2383], ["C", 0.8333, 0.0, 0.2383], ["C", 0.6667, 0.1667, 0.2383], ["C", 0.8333, 0.5, 0.2383], ["C", 0.0, 0.8333, 0.2383], ["C", 0.0, 0.3333, 0.2383], ["H", 0.1667, 0.6667, 0.2621], ["H", 0.3333, 0.0, 0.2621], ["H", 0.1667, 0.1667, 0.2621], ["H", 0.3333, 0.5, 0.2621], ["H", 0.5, 0.8333, 0.2621], ["H", 0.5, 0.3333, 0.2621], ["H", 0.6667, 0.6667, 0.2621], ["H", 0.8333, 0.0, 0.2621], ["H", 0.6667, 0.1667, 0.2621], ["H", 0.8333, 0.5, 0.2621], ["H", 0.0, 0.8333, 0.2621], ["H", 0.0, 0.3333, 0.2621], ["O", 0.2698, 0.5063, 0.9127], ["O", 0.0789, 0.5401, 0.7214], ["Dy", 0.9116, 0.0737, 0.6786], ["O", 0.2497, 0.2488, 0.9138], ["Si", 0.4143, 0.5335, 0.7379], ["O", 0.8858, 0.6392, 0.863], ["O", 0.5082, 0.0064, 0.9627], ["O", 0.4069, 0.0543, 0.6923], ["O", 0.3029, 0.839, 0.7975], ["O", 0.9884, 0.9394, 0.8992], ["Si", 0.5358, 0.3398, 0.8404], ["Dy", 0.64, 0.1846, 0.6827], ["O", 0.8343, 0.567, 0.706], ["O", 0.4195, 0.8299, 0.9165], ["Dy", 0.3086, 0.3673, 0.8068], ["O", 0.28, 0.4348, 0.7154], ["O", 0.4951, 0.7949, 0.8546], ["Si", 0.7179, 0.1881, 0.7576], ["O", 0.4798, 0.4996, 0.6457], ["Dy", 0.4248, 0.0683, 0.7863], ["O", 0.001, 0.0085, 0.9626], ["O", 0.3917, 0.0649, 0.9155], ["Dy", 0.0257, 0.3211, 0.7414], ["O", 0.6501, 0.8481, 0.808], ["O", 0.51, 0.9834, 0.646], ["O", 0.3395, 0.1592, 0.6459], ["Dy", 0.5116, 0.6793, 0.938], ["O", 0.0628, 0.591, 0.8137], ["O", 0.4069, 0.222, 0.8183], ["Dy", 0.268, 0.7284, 0.8407], ["O", 0.5663, 0.5309, 0.9056], ["Dy", 0.6633, 0.4751, 0.7486], ["Dy", 0.8627, 0.6034, 0.8147], ["O", 0.1609, 0.4295, 0.7796], ["Dy", 0.9696, 0.0153, 0.8541], ["O", 0.0157, 0.5013, 0.9635], ["O", 0.1681, 0.833, 0.9607], ["Si", 0.9601, 0.5526, 0.8778], ["Dy", 0.4409, 0.5775, 0.8724], ["O", 0.1598, 0.0258, 0.6907], ["Si", 0.4919, 0.9989, 0.9266], ["O", 0.0362, 0.5322, 0.6488], ["Dy", 0.6336, 0.5133, 0.6759], ["O", 0.693, 0.8117, 0.9064], ["O", 0.4929, 0.491, 0.9635], ["Dy", 0.1874, 0.6674, 0.9327], ["O", 0.6239, 0.2658, 0.7663], ["O", 0.66, 0.3416, 0.6479], ["O", 0.707, 0.64, 0.7864], ["Dy", 0.836, 0.0084, 0.9315], ["O", 0.6934, 0.3812, 0.8264], ["O", 0.5503, 0.3368, 0.7082], ["O", 0.0501, 0.1558, 0.7217], ["Si", 0.7675, 0.8108, 0.794], ["Dy", 0.8061, 0.6885, 0.911], ["Dy", 0.4827, 0.3213, 0.9293], ["O", 0.5955, 0.0175, 0.7571], ["O", 0.6748, 0.8512, 0.965], ["Dy", 0.8422, 0.3262, 0.9376], ["O", 0.8272, 0.6767, 0.9593], ["O", 0.8258, 0.1784, 0.6481], ["O", 0.661, 0.9825, 0.6892], ["Si", 0.2825, 0.0239, 0.6689], ["O", 0.1594, 0.3405, 0.6493], ["O", 0.913, 0.3944, 0.8626], ["Dy", 0.2196, 0.5412, 0.6756], ["O", 0.7946, 0.242, 0.7242], ["Si", 0.9718, 0.6083, 0.7274], ["O", 0.6606, 0.3299, 0.9613], ["Dy", 0.9756, 0.7972, 0.6769], ["O", 0.8316, 0.1596, 0.9657], ["O", 0.8163, 0.659, 0.6455], ["O", 0.5618, 0.041, 0.8283], ["Si", 0.62, 0.9281, 0.8355], ["Dy", 0.6873, 0.2011, 0.8645], ["O", 0.3344, 0.6677, 0.9659], ["O", 0.8541, 0.8717, 0.7034], ["O", 0.6469, 0.8281, 0.6456], ["Dy", 0.6232, 0.8489, 0.7294], ["O", 0.0007, 0.2569, 0.9149], ["Dy", 0.173, 0.0168, 0.9325], ["O", 0.6588, 0.1094, 0.9116], ["O", 0.8202, 0.9006, 0.7633], ["O", 0.4096, 0.6676, 0.7539], ["O", 0.3323, 0.1724, 0.9646], ["O", 0.4191, 0.4108, 0.76], ["Si", 0.171, 0.3369, 0.9258], ["O", 0.775, 0.0379, 0.8524], ["O", 0.9131, 0.5689, 0.7616], ["O", 0.2646, 0.5197, 0.8373], ["Dy", 0.0238, 0.9537, 0.7407], ["O", 0.5018, 0.4732, 0.8388], ["O", 0.1898, 0.8708, 0.6485], ["Si", 0.5254, 0.8503, 0.665], ["O", 0.8599, 0.2413, 0.7794], ["O", 0.4386, 0.7472, 0.6936], ["Dy", 0.2018, 0.6542, 0.7699], ["O", 0.5388, 0.2813, 0.8736], ["O", 0.1707, 0.3405, 0.9623], ["Dy", 0.3186, 0.2212, 0.7191], ["O", 0.0975, 0.2095, 0.8286], ["O", 0.9818, 0.9768, 0.6456], ["O", 0.0746, 0.7817, 0.7242], ["O", 0.8996, 0.8486, 0.8177], ["O", 0.9004, 0.5262, 0.9117], ["O", 0.5747, 0.6065, 0.7216], ["Dy", 0.0147, 0.361, 0.8199], ["O", 0.2565, 0.0817, 0.7574], ["O", 0.3638, 0.7066, 0.6435], ["O", 0.1339, 0.6629, 0.8811]]}, "structure_after_r2scan": {"lattice_angstrom": [[9.228, 5.328, 0.0], [-9.228, 5.328, 0.0], [0.0, 0.0, 44.908]], "sites_fractional": [["Si", 0.0047, 0.5048, 0.6131], ["Si", 0.1701, 0.836, 0.6094], ["Si", 0.9954, 0.9938, 0.61], ["Si", 0.163, 0.3328, 0.6123], ["Si", 0.3372, 0.6718, 0.6075], ["Si", 0.333, 0.1662, 0.6099], ["Si", 0.4922, 0.4991, 0.6101], ["Si", 0.6643, 0.8313, 0.609], ["Si", 0.5015, 0.9963, 0.6091], ["Si", 0.6642, 0.3338, 0.6113], ["Si", 0.8263, 0.6607, 0.6091], ["Si", 0.8312, 0.1697, 0.6121], ["C", 0.1678, 0.6696, 0.5963], ["C", 0.3355, 0.0007, 0.5961], ["C", 0.1644, 0.1649, 0.5976], ["C", 0.328, 0.4991, 0.5959], ["C", 0.5025, 0.8347, 0.594], ["C", 0.4979, 0.3336, 0.5967], ["C", 0.6629, 0.6649, 0.5957], ["C", 0.8319, 0.0012, 0.597], ["C", 0.6647, 0.1672, 0.5971], ["C", 0.8337, 0.4978, 0.5972], ["C", 0.9988, 0.8291, 0.5965], ["C", 0.9983, 0.3346, 0.5977], ["Si", 0.1661, 0.6667, 0.5542], ["Si", 0.334, 0.0001, 0.5539], ["Si", 0.1661, 0.1668, 0.5548], ["Si", 0.3318, 0.4992, 0.5541], ["Si", 0.5008, 0.8338, 0.553], ["Si", 0.4997, 0.3334, 0.5544], ["Si", 0.6657, 0.6662, 0.5539], ["Si", 0.8332, 0.0007, 0.5545], ["Si", 0.6666, 0.167, 0.5546], ["Si", 0.8337, 0.4989, 0.5548], ["Si", 0.9998, 0.8321, 0.5541], ["Si", 0.9996, 0.3337, 0.5552], ["C", 0.1667, 0.5, 0.5403], ["C", 0.3333, 0.8333, 0.5403], ["C", 0.1667, 1.0, 0.5403], ["C", 0.3333, 0.3333, 0.5403], ["C", 0.5, 0.6667, 0.5403], ["C", 0.5, 0.1667, 0.5403], ["C", 0.6667, 0.5, 0.5403], ["C", 0.8333, 0.8333, 0.5403], ["C", 0.6667, 1.0, 0.5403], ["C", 0.8333, 0.3333, 0.5403], ["C", 0.0, 0.6667, 0.5403], ["C", 0.0, 0.1667, 0.5403], ["Si", 0.1667, 0.5, 0.4981], ["Si", 0.3333, 0.8333, 0.4981], ["Si", 0.1667, 1.0, 0.4981], ["Si", 0.3333, 0.3333, 0.4981], ["Si", 0.5, 0.6667, 0.4981], ["Si", 0.5, 0.1667, 0.4981], ["Si", 0.6667, 0.5, 0.4981], ["Si", 0.8333, 0.8333, 0.4981], ["Si", 0.6667, 1.0, 0.4981], ["Si", 0.8333, 0.3333, 0.4981], ["Si", 0.0, 0.6667, 0.4981], ["Si", 0.0, 0.1667, 0.4981], ["C", 0.1667, 0.6667, 0.484], ["C", 0.3333, 0.0, 0.484], ["C", 0.1667, 0.1667, 0.484], ["C", 0.3333, 0.5, 0.484], ["C", 0.5, 0.8333, 0.484], ["C", 0.5, 0.3333, 0.484], ["C", 0.6667, 0.6667, 0.484], ["C", 0.8333, 0.0, 0.484], ["C", 0.6667, 0.1667, 0.484], ["C", 0.8333, 0.5, 0.484], ["C", 0.0, 0.8333, 0.484], ["C", 0.0, 0.3333, 0.484], ["Si", 0.1667, 0.6667, 0.442], ["Si", 0.3333, 0.0, 0.442], ["Si", 0.1667, 0.1667, 0.442], ["Si", 0.3333, 0.5, 0.442], ["Si", 0.5, 0.8333, 0.442], ["Si", 0.5, 0.3333, 0.442], ["Si", 0.6667, 0.6667, 0.442], ["Si", 0.8333, 0.0, 0.442], ["Si", 0.6667, 0.1667, 0.442], ["Si", 0.8333, 0.5, 0.442], ["Si", 0.0, 0.8333, 0.442], ["Si", 0.0, 0.3333, 0.442], ["C", 1.0, 0.5, 0.4281], ["C", 0.1667, 0.8333, 0.4281], ["C", 0.0, 0.0, 0.4281], ["C", 0.1667, 0.3333, 0.4281], ["C", 0.3333, 0.6667, 0.4281], ["C", 0.3333, 0.1667, 0.4281], ["C", 0.5, 0.5, 0.4281], ["C", 0.6667, 0.8333, 0.4281], ["C", 0.5, 1.0, 0.4281], ["C", 0.6667, 0.3333, 0.4281], ["C", 0.8333, 0.6667, 0.4281], ["C", 0.8333, 0.1667, 0.4281], ["Si", 1.0, 0.5, 0.386], ["Si", 0.1667, 0.8333, 0.386], ["Si", 0.0, 0.0, 0.386], ["Si", 0.1667, 0.3333, 0.386], ["Si", 0.3333, 0.6667, 0.386], ["Si", 0.3333, 0.1667, 0.386], ["Si", 0.5, 0.5, 0.386], ["Si", 0.6667, 0.8333, 0.386], ["Si", 0.5, 1.0, 0.386], ["Si", 0.6667, 0.3333, 0.386], ["Si", 0.8333, 0.6667, 0.386], ["Si", 0.8333, 0.1667, 0.386], ["C", 0.1667, 0.6667, 0.3719], ["C", 0.3333, 0.0, 0.3719], ["C", 0.1667, 0.1667, 0.3719], ["C", 0.3333, 0.5, 0.3719], ["C", 0.5, 0.8333, 0.3719], ["C", 0.5, 0.3333, 0.3719], ["C", 0.6667, 0.6667, 0.3719], ["C", 0.8333, 0.0, 0.3719], ["C", 0.6667, 0.1667, 0.3719], ["C", 0.8333, 0.5, 0.3719], ["C", 0.0, 0.8333, 0.3719], ["C", 0.0, 0.3333, 0.3719], ["H", 0.1667, 0.6667, 0.3481], ["H", 0.3333, 0.0, 0.3481], ["H", 0.1667, 0.1667, 0.3481], ["H", 0.3333, 0.5, 0.3481], ["H", 0.5, 0.8333, 0.3481], ["H", 0.5, 0.3333, 0.3481], ["H", 0.6667, 0.6667, 0.3481], ["H", 0.8333, 0.0, 0.3481], ["H", 0.6667, 0.1667, 0.3481], ["H", 0.8333, 0.5, 0.3481], ["H", 0.0, 0.8333, 0.3481], ["H", 0.0, 0.3333, 0.3481], ["Si", 0.0035, 0.4997, 0.0004], ["Si", 0.1674, 0.8328, 0.9984], ["Si", 0.0016, 0.0008, 1.0], ["Si", 0.1679, 0.3332, 0.9999], ["Si", 0.3345, 0.6664, 0.001], ["Si", 0.3331, 0.1679, 0.0013], ["Si", 0.4995, 0.4999, 0.9998], ["Si", 0.667, 0.8348, 0.0009], ["Si", 0.5017, 0.0004, 0.0001], ["Si", 0.6674, 0.3329, 0.9995], ["Si", 0.8328, 0.6675, 0.9962], ["Si", 0.8336, 0.1642, 0.0023], ["C", 0.1676, 0.668, 0.0137], ["C", 0.3334, 0.9992, 0.0133], ["C", 0.1662, 0.1671, 0.0144], ["C", 0.3333, 0.499, 0.0142], ["C", 0.5004, 0.8342, 0.0144], ["C", 0.502, 0.3342, 0.0138], ["C", 0.6676, 0.6667, 0.0131], ["C", 0.835, 0.9987, 0.0147], ["C", 0.6667, 0.167, 0.0143], ["C", 0.8347, 0.5012, 0.0123], ["C", 0.0004, 0.8323, 0.0123], ["C", 0.0017, 0.3329, 0.0143], ["Si", 0.1666, 0.6672, 0.0559], ["Si", 0.333, 0.9992, 0.0557], ["Si", 0.1661, 0.1667, 0.0562], ["Si", 0.3333, 0.4995, 0.056], ["Si", 0.5, 0.8335, 0.0562], ["Si", 0.5007, 0.3338, 0.0559], ["Si", 0.6672, 0.6665, 0.0554], ["Si", 0.8338, 0.9994, 0.0564], ["Si", 0.6663, 0.1668, 0.0562], ["Si", 0.8334, 0.5006, 0.0552], ["Si", 0.9997, 0.8326, 0.0551], ["Si", 0.0006, 0.3334, 0.0562], ["C", 0.1667, 0.5, 0.07], ["C", 0.3333, 0.8333, 0.07], ["C", 0.1667, 1.0, 0.07], ["C", 0.3333, 0.3333, 0.07], ["C", 0.5, 0.6667, 0.07], ["C", 0.5, 0.1667, 0.07], ["C", 0.6667, 0.5, 0.07], ["C", 0.8333, 0.8333, 0.07], ["C", 0.6667, 1.0, 0.07], ["C", 0.8333, 0.3333, 0.07], ["C", 0.0, 0.6667, 0.07], ["C", 0.0, 0.1667, 0.07], ["Si", 0.1667, 0.5, 0.1121], ["Si", 0.3333, 0.8333, 0.1121], ["Si", 0.1667, 1.0, 0.1121], ["Si", 0.3333, 0.3333, 0.1121], ["Si", 0.5, 0.6667, 0.1121], ["Si", 0.5, 0.1667, 0.1121], ["Si", 0.6667, 0.5, 0.1121], ["Si", 0.8333, 0.8333, 0.1121], ["Si", 0.6667, 1.0, 0.1121], ["Si", 0.8333, 0.3333, 0.1121], ["Si", 0.0, 0.6667, 0.1121], ["Si", 0.0, 0.1667, 0.1121], ["C", 0.1667, 0.6667, 0.1262], ["C", 0.3333, 0.0, 0.1262], ["C", 0.1667, 0.1667, 0.1262], ["C", 0.3333, 0.5, 0.1262], ["C", 0.5, 0.8333, 0.1262], ["C", 0.5, 0.3333, 0.1262], ["C", 0.6667, 0.6667, 0.1262], ["C", 0.8333, 0.0, 0.1262], ["C", 0.6667, 0.1667, 0.1262], ["C", 0.8333, 0.5, 0.1262], ["C", 0.0, 0.8333, 0.1262], ["C", 0.0, 0.3333, 0.1262], ["Si", 0.1667, 0.6667, 0.1682], ["Si", 0.3333, 0.0, 0.1682], ["Si", 0.1667, 0.1667, 0.1682], ["Si", 0.3333, 0.5, 0.1682], ["Si", 0.5, 0.8333, 0.1682], ["Si", 0.5, 0.3333, 0.1682], ["Si", 0.6667, 0.6667, 0.1682], ["Si", 0.8333, 0.0, 0.1682], ["Si", 0.6667, 0.1667, 0.1682], ["Si", 0.8333, 0.5, 0.1682], ["Si", 0.0, 0.8333, 0.1682], ["Si", 0.0, 0.3333, 0.1682], ["C", 1.0, 0.5, 0.1821], ["C", 0.1667, 0.8333, 0.1821], ["C", 0.0, 0.0, 0.1821], ["C", 0.1667, 0.3333, 0.1821], ["C", 0.3333, 0.6667, 0.1821], ["C", 0.3333, 0.1667, 0.1821], ["C", 0.5, 0.5, 0.1821], ["C", 0.6667, 0.8333, 0.1821], ["C", 0.5, 1.0, 0.1821], ["C", 0.6667, 0.3333, 0.1821], ["C", 0.8333, 0.6667, 0.1821], ["C", 0.8333, 0.1667, 0.1821], ["Si", 1.0, 0.5, 0.2243], ["Si", 0.1667, 0.8333, 0.2243], ["Si", 0.0, 0.0, 0.2243], ["Si", 0.1667, 0.3333, 0.2243], ["Si", 0.3333, 0.6667, 0.2243], ["Si", 0.3333, 0.1667, 0.2243], ["Si", 0.5, 0.5, 0.2243], ["Si", 0.6667, 0.8333, 0.2243], ["Si", 0.5, 1.0, 0.2243], ["Si", 0.6667, 0.3333, 0.2243], ["Si", 0.8333, 0.6667, 0.2243], ["Si", 0.8333, 0.1667, 0.2243], ["C", 0.1667, 0.6667, 0.2383], ["C", 0.3333, 0.0, 0.2383], ["C", 0.1667, 0.1667, 0.2383], ["C", 0.3333, 0.5, 0.2383], ["C", 0.5, 0.8333, 0.2383], ["C", 0.5, 0.3333, 0.2383], ["C", 0.6667, 0.6667, 0.2383], ["C", 0.8333, 0.0, 0.2383], ["C", 0.6667, 0.1667, 0.2383], ["C", 0.8333, 0.5, 0.2383], ["C", 0.0, 0.8333, 0.2383], ["C", 0.0, 0.3333, 0.2383], ["H", 0.1667, 0.6667, 0.2621], ["H", 0.3333, 0.0, 0.2621], ["H", 0.1667, 0.1667, 0.2621], ["H", 0.3333, 0.5, 0.2621], ["H", 0.5, 0.8333, 0.2621], ["H", 0.5, 0.3333, 0.2621], ["H", 0.6667, 0.6667, 0.2621], ["H", 0.8333, 0.0, 0.2621], ["H", 0.6667, 0.1667, 0.2621], ["H", 0.8333, 0.5, 0.2621], ["H", 0.0, 0.8333, 0.2621], ["H", 0.0, 0.3333, 0.2621], ["O", 0.2603, 0.4991, 0.9138], ["O", 0.0718, 0.5184, 0.7204], ["Dy", 0.8813, 0.0385, 0.6777], ["O", 0.2602, 0.2589, 0.9123], ["Si", 0.4023, 0.5052, 0.7374], ["O", 0.8812, 0.6126, 0.8618], ["O", 0.5103, 0.0052, 0.9638], ["O", 0.3964, 0.0365, 0.6928], ["O", 0.2942, 0.8062, 0.7957], ["O", 0.0038, 0.9167, 0.898], ["Si", 0.5257, 0.2898, 0.8359], ["Dy", 0.6303, 0.1708, 0.6821], ["O", 0.8244, 0.5397, 0.7061], ["O", 0.4174, 0.8316, 0.9165], ["Dy", 0.2916, 0.3161, 0.8039], ["O", 0.2677, 0.4085, 0.7147], ["O", 0.4922, 0.7085, 0.8622], ["Si", 0.704, 0.1596, 0.7575], ["O", 0.478, 0.497, 0.6459], ["Dy", 0.3951, 0.0265, 0.7794], ["O", 0.0058, 0.0059, 0.963], ["O", 0.4008, 0.0743, 0.9182], ["Dy", 0.009, 0.2954, 0.7399], ["O", 0.6359, 0.7951, 0.8129], ["O", 0.5042, 0.9752, 0.6464], ["O", 0.3339, 0.149, 0.6468], ["Dy", 0.512, 0.6804, 0.9337], ["O", 0.0608, 0.5581, 0.8138], ["O", 0.396, 0.1693, 0.8143], ["Dy", 0.2867, 0.7014, 0.8401], ["O", 0.5684, 0.5182, 0.9049], ["Dy", 0.6521, 0.4436, 0.7476], ["Dy", 0.8562, 0.5655, 0.8139], ["O", 0.1458, 0.3878, 0.7786], ["Dy", 0.9658, 0.97, 0.8529], ["O", 0.0148, 0.4953, 0.9638], ["O", 0.1706, 0.8318, 0.9608], ["Si", 0.9639, 0.5336, 0.8765], ["Dy", 0.3908, 0.4749, 0.8737], ["O", 0.1493, 0.0024, 0.6906], ["Si", 0.4927, 0.9979, 0.9279], ["O", 0.0341, 0.5307, 0.649], ["Dy", 0.6274, 0.5011, 0.676], ["O", 0.7145, 0.8102, 0.9088], ["O", 0.4953, 0.4963, 0.9632], ["Dy", 0.1837, 0.661, 0.9322], ["O", 0.6039, 0.2317, 0.7651], ["O", 0.6555, 0.3334, 0.648], ["O", 0.6944, 0.5988, 0.7861], ["Dy", 0.8401, 0.0042, 0.9334], ["O", 0.6871, 0.3413, 0.8228], ["O", 0.5375, 0.3151, 0.7071], ["O", 0.0231, 0.1246, 0.7202], ["Si", 0.7512, 0.7677, 0.7944], ["Dy", 0.8119, 0.6774, 0.9114], ["Dy", 0.4889, 0.3216, 0.9335], ["O", 0.583, 0.9875, 0.7574], ["O", 0.6679, 0.8443, 0.9645], ["Dy", 0.8443, 0.3214, 0.9372], ["O", 0.8297, 0.6703, 0.9597], ["O", 0.8194, 0.1677, 0.6486], ["O", 0.6445, 0.9634, 0.6903], ["Si", 0.2755, 0.0089, 0.6686], ["O", 0.1611, 0.3384, 0.6486], ["O", 0.9042, 0.3672, 0.8636], ["Dy", 0.2142, 0.528, 0.6752], ["O", 0.7787, 0.2174, 0.7241], ["Si", 0.9633, 0.5841, 0.727], ["O", 0.6666, 0.3285, 0.9621], ["Dy", 0.9731, 0.7756, 0.6762], ["O", 0.8319, 0.1584, 0.9662], ["O", 0.8079, 0.6478, 0.6454], ["O", 0.519, 0.9426, 0.8408], ["Si", 0.6082, 0.8554, 0.8444], ["Dy", 0.6753, 0.1532, 0.8648], ["O", 0.3356, 0.6652, 0.9649], ["O", 0.8382, 0.8381, 0.7025], ["O", 0.6474, 0.8279, 0.646], ["Dy", 0.606, 0.8202, 0.7297], ["O", 0.0003, 0.2458, 0.9162], ["Dy", 0.1772, 0.0125, 0.9328], ["O", 0.6605, 0.0997, 0.9128], ["O", 0.7945, 0.8611, 0.7639], ["O", 0.3958, 0.6369, 0.7539], ["O", 0.3279, 0.1732, 0.9654], ["O", 0.4078, 0.38, 0.7584], ["Si", 0.169, 0.3317, 0.9271], ["O", 0.7683, 0.9852, 0.856], ["O", 0.9081, 0.5373, 0.7613], ["O", 0.2501, 0.4734, 0.835], ["Dy", 0.0004, 0.9265, 0.7398], ["O", 0.4782, 0.4135, 0.8359], ["O", 0.1861, 0.8592, 0.6478], ["Si", 0.5155, 0.8366, 0.6649], ["O", 0.8462, 0.2126, 0.7791], ["O", 0.4303, 0.728, 0.6935], ["Dy", 0.1833, 0.6144, 0.7706], ["O", 0.5283, 0.2327, 0.869], ["O", 0.1706, 0.3329, 0.9632], ["Dy", 0.3034, 0.2015, 0.7171], ["O", 0.088, 0.1696, 0.8286], ["O", 0.9782, 0.9648, 0.6458], ["O", 0.0608, 0.7585, 0.7246], ["O", 0.8936, 0.8095, 0.8156], ["O", 0.924, 0.5276, 0.9117], ["O", 0.5634, 0.5812, 0.7216], ["Dy", 0.0117, 0.3304, 0.8209], ["O", 0.2337, 0.0623, 0.756], ["O", 0.361, 0.6999, 0.6436], ["O", 0.1391, 0.643, 0.8773]]}, "definitions": "The barrier for holes is the channel's valence edge less the insulator's, and that for electrons is the insulator's conduction edge less the channel's. By our own rule, the glass's valence edge passes over one filled level for every 20 anions, which in oxides usually puts it 0.2 to 0.7 eV under the highest, and with nitrogen can put it further. Its conduction edge passes over up to as many empty levels that are spread over fewer than ten atoms.", "run_times": ["r²SCAN and HSE06 on the channel's crystal in our DFT code (8 atoms): 8 s on 16 vCPUs (Intel Xeon).", "melt, quench and vibrations of the glass with PET-MAD, 6 runs (106 atoms): 1,782 to 1,989 s each on 4 vCPUs (AMD EPYC).", "r²SCAN relaxation of the glass in our DFT code, 6 runs (106 atoms): 130 to 614 s each on 16 vCPUs (AMD EPYC, Intel Xeon).", "levels of the glass in our DFT code, once with HSE06 and twice with dielectric-dependent PBE0, 6 runs (106 atoms): 234 to 644 s each on 16 vCPUs (AMD EPYC, Intel Xeon).", "melt and quench of the insulator on the channel with PET-MAD, 10 runs (278 atoms): 662 to 10,137 s each on 16 vCPUs (AMD EPYC, Intel Xeon).", "r²SCAN relaxation of the stack in our DFT code, 10 runs (374 atoms): 207 to 445 s each on 16 vCPUs (AMD EPYC, Intel Xeon)."]}